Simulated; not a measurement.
{"formula": "CaAgZn4", "space_group": "F-43m", "property": "plasma frequency and Fermi velocity", "method": {"name": "r²SCAN", "program": "The DFT code and BoltzTraP2 26.3.1", "known_error": "In our tests on 28 metals, its plasma frequencies missed the measured ones by 13% in the median and were mostly too high, most of all in the magnets Fe and FeSn, at 1.7 and 2.6 times the measured."}, "notes": ["BoltzTraP2 interpolated the bands from 195 irreducible k-points. The sums over the Fermi surface are at 300 K, without spin–orbit coupling. The plasma frequency is Drude's, unscreened. All electrons are taken to have one mean free path λ, which isn't calculated. Correlations that make electrons heavier are left out."], "values": {"plasma_frequency_eV": 4.83, "rms_fermi_velocity_1e5_m_per_s": 5.73, "resistivity_times_mean_free_path_1e-16_ohm_m2": 13.3}, "structure": {"cell": {"a": 7.417}, "sites": [["Ca", "4a", 0, 0, 0], ["Ag", "4c", 0.25, 0.25, 0.25], ["Zn", "16e", 0.6242, 0.6242, 0.6242]], "relaxed_in": "r²SCAN", "starting_structure": "a calculated one from the Alexandria database"}, "ground_state": {"method": "r²SCAN", "program": "dft", "energy_above_hull_meV_per_atom": 69, "magnetic_order": "none"}, "notes_on_the_results": {"notes": ["On their own k-mesh, these sums have 0.46 states per eV and atom at the Fermi level."]}, "run_times": {"this_property": ["r²SCAN single point with band energies, 5 runs (6 atoms, 432 k-points): from 9 s (bands at 35 k-points) to 30 s (bands at 320 k-points) on 4 vCPUs (AMD EPYC), summing to 95 s.", "BoltzTraP2, band interpolation and Boltzmann transport, 3 runs (6 atoms, 3 bands): from 7 s (35 irreducible k-points) to 9 s (195 irreducible k-points) on 4 vCPUs (AMD EPYC), summing to 23 s.", "Together these used 7.9 vCPU-minutes."]}}